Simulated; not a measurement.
{"formula": "LiPdO2", "space_group": "P-1", "property": "band gap", "method": {"name": "HSE06, without phonons or spin–orbit coupling, but for the values that name the coupling", "program": "dft", "known_error": "We have no test on such crystals, and in our tests on nine compounds of Pd, Pt or Ir without moments, none an oxide, fluoride or chloride, HSE06 missed the measured gap by 0.3 eV on average, either way."}, "notes": ["HSE06's band edges were sought on its k-mesh, at points where the ground state's bands lie at or near their edges, and where its own levels pointed to a narrower gap. So a place that symmetry doesn't fix is usually taken from those bands, and is only rough.", "Coordinates of k are in the reciprocal axes of the conventional cell."], "values": {"band_gap_eV": 1.31, "gap_type": "indirect", "valence_top_at": "zone-boundary point k = (0.5, 0, 0.5)", "conduction_bottom_at": "near k = (−0.33, 0.4, 0.39)", "least_direct_gap_eV": 1.66, "least_direct_gap_at": "zone-boundary point k = (0.5, 0, 0.5)", "band_gap_with_spin_orbit_eV": 1.3}, "structure": {"cell": {"a": 3.138, "b": 5.022, "c": 5.532, "alpha": 78.33, "beta": 77.57, "gamma": 90.32}, "sites": [["Li", "2i", 0.1893, 0.4874, 0.2096], ["Pd", "1a", 0, 0, 0], ["Pd", "1f", 0.5, 0, 0.5], ["O", "2i", 0.0494, 0.8201, 0.3544], ["O", "2i", 0.2994, 0.7155, 0.8213]], "relaxed_in": "r²SCAN", "starting_structure": "a calculated one from the Alexandria database"}, "ground_state": {"method": "r²SCAN", "program": "dft", "energy_above_hull_meV_per_atom": 94, "band_gap_eV": 0.27, "magnetic_order": "none"}, "notes_on_the_results": {"notes": ["The gap with spin–orbit coupling is HSE06's, less the 0.01 eV that the coupling takes from the gap in r²SCAN on this structure."]}, "run_times": {"this_property": ["HSE06 single point with band energies (8 atoms, 216 k-points, bands at 8 k-points): 12 s on 16 vCPUs (AMD EPYC).", "r²SCAN+SOC single point with band energies (8 atoms, 168 k-points, with a search for the band edges over many further k-points): 12 s on 16 vCPUs (Intel Xeon).", "Together these used 6.4 vCPU-minutes.", "Of these, the runs added for a study of the band edges with spin–orbit coupling (methods run: r²SCAN+SOC) used 3.2 vCPU-minutes.", "A calculation may also rest on runs that weren't added for it."]}}